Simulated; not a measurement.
{"case": "Sn in place of Si at the interface of CoSi₂(110) on Si(110)", "method": "The results below are calculated by density functional theory, and not measured. Each follows the name of its functional. The learned potential PET-MAD relaxed 172 starting structures. From its lowest, r²SCAN in our DFT code (PAW, 500 eV, Gaussian smearing of 0.1 eV) relaxed 12 to 0.02 eV/Å on a shifted 3×3 k-mesh, and gave the listed sites' values on 6×5. The slab has a dipole correction. Its two ends are held, at the distance that PET-MAD's relaxation or else the clean cell gave, unless r²SCAN's stress across it was over 0.3 GPa and so reset that. HSE06, also in our DFT code, ran on the whole cell at r²SCAN's structures. Its value is its difference from r²SCAN on 4×3, added to r²SCAN's. Taking that on 3×3 instead moves the energies and shifts that are given by up to 0.01 eV. For 5 of HSE06's sites our DFT code warned that a state with a gap or unpaired electrons might lie lower, which wasn't pursued. Band edges are the bulk crystal's in the same functional, placed in the cell by the potential at its atoms. For the lower density, only each region's lowest site, and any undistorted rival of a distorted one, were relaxed again by r²SCAN in a wider cell, with spin where they had it and values on 3×3. The meshes leave a change of under about 0.03 eV between the densities unresolved. A site has spin only where a moment is given. Nothing has spin–orbit coupling.", "check_against_measurements": "This method failed its check against measurements: r²SCAN missed 14 segregation and partition energies at silicides and germanides by 0.46 eV (root mean square), against 0.28 eV for guessing zero, though nearly all of those rest on one study each and about half weren't at equilibrium. Its shifts at the lowest site missed 22 measured changes in the effective barrier, mostly at unknown densities of dopant, by 0.26 eV, against 0.29 eV for guessing no change, and had the right sign for only 11 of the 15 that were 0.1 eV or more. No measurement tested the segregation energy from the semiconductor's interior, which site is lowest, the barriers themselves, or any value in HSE06 or at the lower density.", "numerical_checks": "In 24 cases at contacts, r²SCAN single points in VASP came within 0.08 eV of our DFT code's for one segregation energy each and any shift, and a finer k-mesh moved those by up to 0.04 eV. A longer search found no lower site for that energy but for a form of Se in Si that only a dense sheet can take. A slab thinner by a fifth moved four dopants' energies at one contact by up to 0.07 eV from the semiconductor's interior and 0.13 eV from the metal's.", "limits": "This is one ordered interface at 0 K, with one dopant atom in each cell. It has no steps, dislocations, vacancies, clusters or second phases, which can dominate a real sample, and nothing tests whether so much of the dopant would dissolve.", "interface": "Calculated figures here are r²SCAN's, unless another method is named. CoSi₂ (fluorite type, space group Fm-3m, with a = 5.32 Å before straining) is laid with its (110) face on Si(110), and its [0 0 1] direction along the semiconductor's [0 0 1]. The semiconductor has r²SCAN's own lattice, and the contact is strained to fit it, by +2.4% both along that direction and across it. That leaves it under a mean tension of 4.4 GPa, which a relaxed film lacks. That stress lowers a dopant's energy inside the contact by about 0.14 eV for each 5 Å³ that it adds, and does the opposite for one that shrinks the crystal. The Si ends in a plane of 6 Si. The next plane has 6 Si and 3 Co, and the one over it 6 Si and 3 Co. The bonds from the semiconductor to the contact, up to 1.2 times the sum of the covalent radii, are 3 Si–Si of 2.34 Å and 3 Si–Co of 2.32 Å. The slab has 29 Å of the semiconductor under 15 Å of the contact. The contact's far face is held on the strained crystal's sites, and is bare. Hydrogen closes every bond of the semiconductor's far face. The learned potential PET-MAD searched over where each crystal ends and how the two lie, with single atoms of Co and Si added or removed, and r²SCAN relaxed 7 of its lowest structures. The lowest of those was taken. Short anneals with that potential then found no lower arrangement of the same atoms. The search may have missed a lower structure, and kept only abrupt ones, so any mixing or further reaction of the two crystals is left out. The structure wasn't compared with a measured one.", "definitions": "The segregation energy is that of the cell with Sn on the lowest site found at the interface, less that with it on the lowest found in one side's interior, both in place of Si. It is negative where the dopant prefers the interface, which reaches from about 5.1 Å under the boundary to 3.7 Å over it. The boundary is the height at which Si, below, meets CoSi₂. The energies in sites count from that lowest site at the interface. Every cell is neutral and has one dopant, so in an interior too the dopants form a sheet. Its carriers can pass to the other side, 1 to 2 nm away, so that reference isn't a bulk crystal's at a set Fermi level. The shift is the doped cell's barrier for electrons less the clean cell's, from the electrostatic potential at the deep atoms of each side, so that it includes any band bending in the first 1 to 2 nm. The barrier for holes changes by as much the other way. A barrier lies between the Fermi level and a band edge of bulk Si, and is negative where the Fermi level is in that band. Sn was also tried in place of Co or as an interstitial, with DFT only where the potential put that near the lowest. Sites that replace different atoms are compared at the chemical potentials that the crystals Si and CoSi₂ set.", "warnings": ["In r²SCAN the fit leaves CoSi₂ under a mean tension of 4.4 GPa, which can move a misfitting dopant's energy there by tenths of an eV from a relaxed film's."], "dopant_density_in_1e14_per_cm2": 1.59, "segregation_energy_eV": {"from the interior of Si": {"r2SCAN": -0.16, "HSE06": -0.2}, "from the interior of CoSi₂": {"r2SCAN": -1.08, "HSE06": -1.06}}, "electron_barrier_shift_eV": {"r2SCAN": -0.04, "HSE06": -0.04}, "lowest_site_at_the_interface": {"relaxed_in": "r2SCAN", "place": "the first atomic layer of Si", "sort": "in place of Si", "height_over_the_boundary_A": -1.0, "neighbours": "5 Si at 2.55 to 2.89 Å and 1 Co at 2.56 Å", "replaces_atom": 90}, "partition_energy_eV": {"inside CoSi₂ less inside Si": {"r2SCAN": 0.92, "HSE06": 0.86}}, "barriers_eV": {"r2SCAN": {"clean": {"for electrons": 0.33, "for holes": 0.45}, "doped": {"for electrons": 0.29, "for holes": 0.49}}, "HSE06": {"clean": {"for electrons": 0.45, "for holes": 0.7}, "doped": {"for electrons": 0.41, "for holes": 0.74}}}, "at_a_lower_density_in_r2SCAN": {"dopant_density_in_1e14_per_cm2": 0.8, "segregation_energy_eV": {"from the interior of Si": -0.16, "from the interior of CoSi₂": -1.06}, "electron_barrier_shift_eV": -0.02, "neighbours_at_the_interface": "5 Si at 2.54 to 2.88 Å and 1 Co at 2.56 Å"}, "sites": [{"relaxed_in": "r2SCAN", "place": "the interior of Si", "sort": "in place of Si", "height_over_the_boundary_A": -16.4, "neighbours": "4 Si at 2.53 to 2.54 Å", "replaces_atom": 45, "counts_as_the_interface": false, "energy_eV": {"r2SCAN": 0.16, "HSE06": 0.2}}, {"relaxed_in": "r2SCAN", "place": "the fifth atomic layer of Si", "sort": "in place of Si", "height_over_the_boundary_A": -8.7, "neighbours": "4 Si at 2.53 to 2.54 Å", "replaces_atom": 54, "counts_as_the_interface": false, "energy_eV": {"r2SCAN": 0.15}}, {"relaxed_in": "r2SCAN", "place": "the third atomic layer of Si", "sort": "in place of Si", "height_over_the_boundary_A": -4.8, "neighbours": "4 Si at 2.53 to 2.56 Å", "replaces_atom": 86, "counts_as_the_interface": true, "energy_eV": {"r2SCAN": 0.12, "HSE06": 0.15}, "electron_barrier_shift_eV": {"r2SCAN": -0.02, "HSE06": -0.02}}, {"relaxed_in": "r2SCAN", "place": "the second atomic layer of Si", "sort": "in place of Si", "height_over_the_boundary_A": -2.9, "neighbours": "4 Si at 2.53 to 2.56 Å", "replaces_atom": 87, "counts_as_the_interface": true, "energy_eV": {"r2SCAN": 0.09, "HSE06": 0.12}, "electron_barrier_shift_eV": {"r2SCAN": -0.04, "HSE06": -0.03}}, {"relaxed_in": "r2SCAN", "place": "the first atomic layer of Si", "sort": "in place of Si", "height_over_the_boundary_A": -1.2, "neighbours": "5 Si at 2.51 to 2.95 Å", "replaces_atom": 89, "counts_as_the_interface": true, "energy_eV": {"r2SCAN": 0.12}, "electron_barrier_shift_eV": {"r2SCAN": -0.04}}, {"relaxed_in": "r2SCAN", "place": "the first atomic layer of Si", "sort": "in place of Si", "height_over_the_boundary_A": -1.0, "neighbours": "5 Si at 2.55 to 2.89 Å and 1 Co at 2.56 Å", "replaces_atom": 90, "counts_as_the_interface": true, "energy_eV": {"r2SCAN": 0.0, "HSE06": 0.0}, "electron_barrier_shift_eV": {"r2SCAN": -0.04, "HSE06": -0.04}}, {"relaxed_in": "r2SCAN", "place": "the interior of CoSi₂", "sort": "in place of Si", "height_over_the_boundary_A": 8.3, "neighbours": "4 Co at 2.45 to 2.47 Å and 6 Si at 2.74 to 2.81 Å", "replaces_atom": 134, "counts_as_the_interface": false, "energy_eV": {"r2SCAN": 1.08, "HSE06": 1.06}}], "change_in_an_electrons_potential_energy": {"about": "In r²SCAN, with the dopant on that lowest site: the median over the other atoms in slices of 4 Å, against the deep atoms of Si.", "height_over_the_boundary_A": [-30, -26, -21, -17, -13, -10, -6, -2, 2, 6, 10, 15], "eV": [0.0, 0.0, 0.0, 0.0, 0.0, 0.0, 0.0, 0.02, 0.03, 0.04, 0.04, 0.04]}, "structures": {"about": "Cartesian positions in Å, both relaxed in r²SCAN. The doped one has the lowest site at the interface, and began from PET-MAD's relaxed structure. Atoms count from 1.", "cell": [[3.8496, 5.4442, 0.0], [-7.6993, 5.4442, 0.0], [0.0, 0.0, 59.6673]], "boundary_z": 37.56, "held_atoms": [1, 2, 3, 4, 13, 14, 15, 16, 25, 26, 27, 28, 37, 38, 39, 40, 41, 42, 142, 143, 144, 145, 146, 147, 160, 161, 162, 163, 164, 165, 178, 179, 180, 181, 182, 183], "clean": ["Si -1.931 8.171 7.786", "Si -3.855 4.066 7.786", "Si -3.855 5.439 9.695", "Si -1.931 6.798 9.695", "Si -1.931 8.159 11.618", "Si -3.856 4.076 11.617", "Si -3.856 5.435 13.541", "Si -1.931 6.797 13.541", "Si -1.932 8.156 15.465", "Si -3.856 4.073 15.465", "Si -3.857 5.433 17.390", "Si -1.932 6.794 17.390", "Si 1.919 2.726 7.786", "Si -3.856 9.510 7.786", "Si 3.844 5.439 9.695", "Si -5.780 6.798 9.695", "Si 1.919 2.715 11.618", "Si -3.856 9.520 11.617", "Si 3.843 5.435 13.541", "Si -5.781 6.797 13.541", "Si 1.918 2.712 15.465", "Si -3.856 9.518 15.465", "Si 3.842 5.433 17.390", "Si -5.782 6.794 17.390", "Si -1.930 2.726 7.786", "Si -0.006 4.066 7.786", "Si -0.006 5.439 9.695", "Si 1.919 6.798 9.695", "Si -1.931 2.715 11.617", "Si -0.006 4.075 11.617", "Si -0.007 5.435 13.541", "Si 1.918 6.797 13.540", "Si -1.932 2.712 15.465", "Si -0.007 4.073 15.465", "Si -0.007 5.433 17.390", "Si 1.918 6.794 17.390", "H -1.930 7.303 6.570", "H -3.856 4.933 6.570", "H -5.779 7.303 6.570", "H -3.856 10.378 6.570", "H -1.930 1.859 6.569", "H -0.006 4.934 6.570", "Si -1.933 8.154 19.315", "Si -3.857 4.071 19.314", "Si -3.858 5.431 21.239", "Si -1.933 6.792 21.240", "Si -1.933 8.152 23.165", "Si -3.858 4.069 23.162", "Si -3.859 5.429 25.087", "Si -1.934 6.790 25.090", "Si -1.934 8.149 27.016", "Si -3.859 4.066 27.010", "Si -3.859 5.426 28.933", "Si -1.934 6.787 28.943", "Si -1.935 8.147 30.871", "Si -3.859 4.063 30.853", "Si 1.917 2.710 19.315", "Si -3.857 9.515 19.314", "Si 3.841 5.431 21.239", "Si -5.782 6.792 21.240", "Si 1.916 2.708 23.165", "Si -3.858 9.513 23.162", "Si 3.841 5.429 25.087", "Si -5.783 6.790 25.090", "Si 1.915 2.705 27.016", "Si -3.859 9.511 27.010", "Si 3.840 5.426 28.933", "Si -5.784 6.787 28.943", "Si 1.915 2.703 30.871", "Si -3.859 9.507 30.853", "Si -1.933 2.710 19.315", "Si -0.008 4.071 19.314", "Si -0.008 5.431 21.239", "Si 1.917 6.792 21.240", "Si -1.933 2.708 23.165", "Si -0.008 4.069 23.162", "Si -0.009 5.429 25.087", "Si 1.916 6.790 25.090", "Si -1.934 2.705 27.016", "Si -0.009 4.066 27.010", "Si -0.010 5.426 28.933", "Si 1.915 6.787 28.943", "Si -1.935 2.703 30.871", "Si -0.010 4.063 30.853", "Si -3.861 5.427 32.769", "Si -1.935 6.786 32.802", "Si -1.937 8.145 34.738", "Si -3.861 4.051 34.671", "Si -3.864 5.401 36.583", "Si -1.937 6.866 36.732", "Si -3.852 9.702 38.624", "Co -1.927 8.334 38.517", "Si -3.853 7.217 38.647", "Co -3.852 5.763 40.330", "Si -5.778 4.417 40.329", "Si -5.775 7.059 40.430", "Co -1.929 8.495 42.187", "Si -3.858 7.157 42.209", "Si -3.851 9.812 42.200", "Si 3.839 5.427 32.769", "Si -5.785 6.786 32.802", "Si 1.913 2.701 34.737", "Si -3.861 9.495 34.671", "Si -3.865 10.845 36.583", "Si -5.787 6.866 36.732", "Si -0.002 4.258 38.624", "Co 1.922 2.890 38.517", "Si -0.003 1.773 38.647", "Co -0.002 0.319 40.330", "Si 1.921 4.417 40.329", "Si -1.925 1.615 40.430", "Co 1.920 3.050 42.187", "Si -0.008 1.713 42.209", "Si -0.002 4.367 42.200", "Si -0.011 5.427 32.769", "Si 1.914 6.786 32.802", "Si -1.937 2.701 34.737", "Si -0.012 4.051 34.671", "Si -0.015 5.401 36.582", "Si -1.938 1.421 36.732", "Si -3.852 4.258 38.624", "Co -1.927 2.890 38.517", "Si -0.003 7.217 38.647", "Co -0.002 5.763 40.330", "Si -1.928 4.417 40.329", "Si -1.926 7.059 40.430", "Co -1.929 3.050 42.187", "Si -0.008 7.157 42.209", "Si -3.851 4.367 42.200", "Co -0.007 5.763 44.041", "Si -1.934 4.454 44.033", "Si -1.929 7.079 44.030", "Co -1.931 3.039 45.856", "Si -0.009 7.176 45.861", "Si -3.854 4.348 45.863", "Co -0.009 5.762 47.708", "Si -1.936 4.451 47.682", "Si -1.931 7.069 47.681", "Co -1.935 3.035 49.510", "Si -0.013 7.189 49.512", "Si -3.857 4.328 49.501", "Co -0.012 5.755 51.332", "Si -1.937 4.436 51.332", "Si -1.937 7.074 51.332", "Co -1.938 3.033 53.167", "Si -0.013 7.158 53.167", "Si -3.863 4.352 53.167", "Co -0.007 0.319 44.040", "Si 1.915 4.454 44.033", "Si -1.929 1.635 44.030", "Co 1.919 3.039 45.857", "Si -0.008 1.732 45.861", "Si -0.005 4.348 45.863", "Co -0.009 0.318 47.708", "Si 1.913 4.451 47.682", "Si -1.931 1.625 47.681", "Co 1.914 3.035 49.510", "Si -0.013 1.745 49.512", "Si -0.007 4.328 49.501", "Co -0.012 0.311 51.332", "Si 1.913 4.436 51.332", "Si -1.937 1.630 51.332", "Co 1.912 3.033 53.167", "Si -0.013 1.714 53.167", "Si -0.013 4.352 53.167", "Co -3.856 5.763 44.041", "Si -5.784 4.454 44.033", "Si -5.779 7.079 44.030", "Co -1.931 8.483 45.856", "Si -3.858 7.176 45.861", "Si -3.855 9.793 45.863", "Co -3.858 5.762 47.708", "Si -5.786 4.451 47.682", "Si -5.780 7.069 47.681", "Co -1.935 8.480 49.510", "Si -3.863 7.190 49.512", "Si -3.857 9.772 49.501", "Co -3.862 5.755 51.332", "Si -5.787 4.436 51.332", "Si -5.787 7.074 51.332", "Co -1.938 8.477 53.167", "Si -3.863 7.158 53.167", "Si -3.863 9.796 53.167"], "doped": ["Si -1.931 8.171 7.665", "Si -3.855 4.066 7.665", "Si -3.855 5.439 9.574", "Si -1.931 6.798 9.574", "Si -1.931 8.159 11.496", "Si -3.856 4.076 11.496", "Si -3.857 5.435 13.420", "Si -1.932 6.797 13.419", "Si -1.933 8.156 15.344", "Si -3.857 4.073 15.344", "Si -3.858 5.433 17.269", "Si -1.933 6.794 17.268", "Si 1.919 2.726 7.665", "Si -3.855 9.510 7.665", "Si 3.844 5.439 9.574", "Si -5.780 6.798 9.574", "Si 1.918 2.715 11.497", "Si -3.856 9.520 11.496", "Si 3.842 5.435 13.420", "Si -5.782 6.797 13.420", "Si 1.917 2.712 15.345", "Si -3.857 9.518 15.345", "Si 3.841 5.433 17.270", "Si -5.783 6.794 17.270", "Si -1.930 2.726 7.665", "Si -0.006 4.066 7.665", "Si -0.006 5.439 9.574", "Si 1.919 6.798 9.574", "Si -1.931 2.715 11.497", "Si -0.007 4.076 11.496", "Si -0.007 5.435 13.421", "Si 1.918 6.797 13.420", "Si -1.933 2.712 15.346", "Si -0.008 4.073 15.345", "Si -0.008 5.433 17.271", "Si 1.916 6.794 17.271", "H -1.930 7.303 6.449", "H -3.856 4.933 6.448", "H -5.779 7.303 6.449", "H -3.856 10.378 6.449", "H -1.930 1.859 6.448", "H -0.006 4.934 6.449", "Si -1.934 8.154 19.192", "Si -3.859 4.071 19.193", "Si -3.859 5.430 21.118", "Si -1.934 6.792 21.115", "Si -1.935 8.152 23.038", "Si -3.860 4.069 23.042", "Si -3.860 5.428 24.966", "Si -1.935 6.789 24.959", "Si -1.936 8.150 26.879", "Si -3.861 4.066 26.890", "Si -3.862 5.428 28.812", "Si -1.935 6.786 28.796", "Si -1.935 8.149 30.710", "Si -3.860 4.062 30.731", "Si 1.916 2.709 19.196", "Si -3.859 9.515 19.195", "Si 3.840 5.430 21.120", "Si -5.784 6.792 21.121", "Si 1.915 2.706 23.048", "Si -3.860 9.513 23.045", "Si 3.838 5.428 24.971", "Si -5.785 6.789 24.974", "Si 1.913 2.704 26.902", "Si -3.861 9.510 26.894", "Si 3.837 5.424 28.821", "Si -5.787 6.788 28.830", "Si 1.913 2.698 30.764", "Si -3.865 9.508 30.745", "Si -1.934 2.709 19.197", "Si -0.009 4.071 19.196", "Si -0.009 5.430 21.121", "Si 1.915 6.792 21.122", "Si -1.935 2.707 23.049", "Si -0.009 4.069 23.047", "Si -0.010 5.428 24.973", "Si 1.914 6.791 24.976", "Si -1.936 2.705 26.904", "Si -0.010 4.067 26.900", "Si -0.009 5.425 28.826", "Si 1.915 6.789 28.834", "Si -1.937 2.707 30.763", "Si -0.008 4.065 30.756", "Si -3.854 5.423 32.649", "Si -1.936 6.775 32.614", "Si -1.956 8.225 34.442", "Si -3.859 4.051 34.558", "Si -4.063 5.269 36.542", "Sn -1.942 6.800 36.562", "Si -3.862 9.722 38.595", "Co -1.933 8.387 38.578", "Si -3.860 7.247 38.664", "Co -3.854 5.772 40.322", "Si -5.786 4.432 40.348", "Si -5.783 7.066 40.418", "Co -1.933 8.497 42.201", "Si -3.861 7.160 42.209", "Si -3.855 9.816 42.194", "Si 3.820 5.442 32.659", "Si -5.780 6.770 32.691", "Si 1.926 2.659 34.636", "Si -3.894 9.527 34.569", "Si -3.863 10.848 36.521", "Si -5.816 6.875 36.681", "Si -0.009 4.248 38.622", "Co 1.914 2.886 38.482", "Si -0.010 1.770 38.636", "Co -0.013 0.325 40.317", "Si 1.917 4.411 40.316", "Si -1.930 1.616 40.428", "Co 1.919 3.051 42.177", "Si -0.013 1.716 42.203", "Si -0.004 4.368 42.196", "Si -0.003 5.423 32.685", "Si 1.907 6.805 32.704", "Si -1.934 2.691 34.669", "Si 0.014 4.020 34.586", "Si 0.183 5.282 36.544", "Si -1.905 1.441 36.693", "Si -3.849 4.259 38.635", "Co -1.931 2.885 38.505", "Si -0.008 7.237 38.671", "Co -0.006 5.756 40.320", "Si -1.932 4.419 40.324", "Si -1.929 7.067 40.440", "Co -1.937 3.054 42.182", "Si -0.012 7.155 42.207", "Si -3.858 4.373 42.197", "Co -0.008 5.761 44.037", "Si -1.938 4.455 44.031", "Si -1.931 7.074 44.034", "Co -1.934 3.040 45.853", "Si -0.010 7.174 45.859", "Si -3.857 4.352 45.861", "Co -0.011 5.762 47.707", "Si -1.938 4.451 47.680", "Si -1.932 7.070 47.679", "Co -1.936 3.035 49.509", "Si -0.014 7.189 49.511", "Si -3.858 4.328 49.501", "Co -0.012 5.755 51.332", "Si -1.937 4.436 51.332", "Si -1.937 7.074 51.332", "Co -1.938 3.033 53.167", "Si -0.013 7.158 53.167", "Si -3.863 4.352 53.167", "Co -0.011 0.323 44.034", "Si 1.914 4.451 44.029", "Si -1.934 1.635 44.026", "Co 1.916 3.039 45.856", "Si -0.011 1.732 45.858", "Si -0.007 4.350 45.860", "Co -0.010 0.319 47.705", "Si 1.912 4.453 47.681", "Si -1.932 1.625 47.679", "Co 1.914 3.036 49.509", "Si -0.014 1.744 49.511", "Si -0.008 4.328 49.501", "Co -0.012 0.311 51.332", "Si 1.913 4.436 51.332", "Si -1.937 1.630 51.332", "Co 1.912 3.033 53.167", "Si -0.013 1.714 53.167", "Si -0.013 4.352 53.167", "Co -3.860 5.766 44.038", "Si -5.789 4.463 44.037", "Si -5.782 7.084 44.025", "Co -1.933 8.484 45.854", "Si -3.861 7.176 45.860", "Si -3.858 9.797 45.858", "Co -3.859 5.763 47.708", "Si -5.787 4.451 47.681", "Si -5.782 7.069 47.680", "Co -1.936 8.480 49.509", "Si -3.864 7.190 49.512", "Si -3.858 9.774 49.499", "Co -3.862 5.755 51.332", "Si -5.787 4.436 51.332", "Si -5.787 7.074 51.332", "Co -1.938 8.477 53.167", "Si -3.863 7.158 53.167", "Si -3.863 9.796 53.167"]}, "run_times": ["r²SCAN relaxation in our DFT code, 16 runs (183 to 366 atoms): 172 to 497 s each on 16 vCPUs (AMD EPYC).", "search of the dopant's sites with the learned potential PET-MAD (183 atoms): 509 s on 16 vCPUs (Intel Xeon).", "r²SCAN single point in our DFT code, 25 runs (2 to 183 atoms): 3 to 1,421 s each on 16 vCPUs (AMD EPYC).", "HSE06 single point in our DFT code, 12 runs (183 atoms): 328 to 467 s each on 32 vCPUs (AMD EPYC).", "r²SCAN relaxation in our DFT code, 3 runs (366 atoms): 275 to 339 s each on 32 vCPUs (AMD EPYC).", "r²SCAN single point in our DFT code, 4 runs (366 atoms): 238 to 505 s each on 32 vCPUs (AMD EPYC).", "r²SCAN band edges of a bulk crystal in our DFT code, 2 runs (2 atoms): 5 s each on 16 vCPUs (AMD EPYC).", "HSE06 band edges of a bulk crystal in our DFT code (2 atoms): 7 s on 16 vCPUs (AMD EPYC)."]}